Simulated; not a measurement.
{"formula": "C7H7NO6Zn", "space_group": "C2/c", "property": "one free layer's structure and bands, and the energy to peel it off the crystal", "method": {"name": "r²SCAN+rVV10, with HSE06 for the gap that is marked so", "program": "dft", "known_error": "In our tests its exfoliation energies lay within the wide scatter of measurements for three crystals and 35% under the one measurement for a fourth, the gaps of 11 monolayers were on average a fifth narrower than tunnelling spectra give on a substrate (which itself narrows them), and the ionisation energies of three dichalcogenides were within 0.15 eV of the usual values on a substrate, so that with the narrow gaps their affinities came out 0.4 to 0.6 eV too large, while wide-gap BN's ionisation energy was 1.5 eV too small. Those tests were all without HSE06."}, "notes": ["Energies are for each Å² that the layer has in the crystal.", "The layers touch through hydrogen atoms and may be held by hydrogen bonds, which hold none of the crystals in our tests.", "Here k is in the reciprocal vectors of the layer's cell.", "The layer's values leave out spin–orbit coupling.", "The shortest contact between the crystal's layers is H–O.", "The layer was relaxed with about 14 Å of vacuum between its images, keeping its symmetry, and wasn't tested for distortions or unstable vibrations. Its cell is converged to about 0.3% by its stress, with any steps made between relaxations in fixed cells.", "The space group and the ground state are the bulk crystal's, as are the sizes of the errors in the later notes, though their warnings about the method hold for the layer too.", "The remaining notes are on the crystal's structure and ground state.", "The gap in r²SCAN+rVV10 is typically 20 to 30% too narrow, by our tests."], "caution": "Some of these results are doubtful; see the notes after them.", "values": {"exfoliation_energy_meV_per_Å2": 30.0, "exfoliation_energy_meV_per_atom": 81, "exfoliation_energy_without_relaxing_the_layer_meV_per_Å2": 42.6, "layer_band_gap_eV": 3.99, "layer_gap_is_direct": null, "layer_least_direct_gap_eV": 3.99, "layer_least_direct_gap_at": "Γ", "layer_band_gap_hse06_eV": 5.11, "layer_ionisation_energy_eV": 6.6, "layer_electron_affinity_eV": 2.61, "layer_magnetic_order": "none", "layer_thickness_between_outermost_nuclei_Å": 5.21, "layer_strain_when_freed_percent": {"least": -8.1, "greatest": 2.9}, "layer_spacing_in_the_crystal_Å": 3.38, "shortest_contact_between_layers_Å": 1.7}, "structure": {"free_layer": {"layer_group_in_its_standard_setting": "c211", "cell": {"a": 7.501, "b": 7.501, "gamma": 93.56}, "columns": ["element", "x", "y", "height_Å"], "atoms": [["N", 0.8881, 0.1119, 0.0], ["H", 0.6294, 0.3585, -2.604], ["H", 0.6111, 0.1601, -2.116], ["H", 0.0976, 0.3034, -0.174], ["H", 0.2406, 0.7594, 0.0], ["H", 0.6966, 0.9024, 0.174], ["H", 0.8399, 0.3889, 2.116], ["H", 0.6415, 0.3706, 2.604], ["Zn", 0.7016, 0.2984, 0.0], ["C", 0.3835, 0.0969, -0.435], ["C", 0.1924, 0.0382, -0.167], ["C", 0.0621, 0.1615, -0.117], ["C", 0.1415, 0.8585, 0.0], ["C", 0.8385, 0.9379, 0.117], ["C", 0.9618, 0.8076, 0.167], ["C", 0.9031, 0.6165, 0.435], ["O", 0.6937, 0.2673, -2.175], ["O", 0.4685, 0.0059, -1.224], ["O", 0.762, 0.5559, -0.168], ["O", 0.4441, 0.238, 0.168], ["O", 0.9941, 0.5315, 1.224], ["O", 0.7327, 0.3063, 2.175]], "relaxed_in": "r²SCAN+rVV10"}, "bulk_crystal": {"cell": {"a": 9.986, "b": 11.892, "c": 7.042, "beta": 106.44}, "sites": [["N", "4e", 0, 0.1577, 0.25], ["H", "4e", 0, 0.8327, 0.25], ["H", "8f", 0.0735, 0.4019, 0.6216], ["H", "8f", 0.1101, 0.2743, 0.6042], ["H", "8f", 0.1964, 0.1493, 0.2112], ["Zn", "4e", 0, 0.3428, 0.25], ["C", "4e", 0, 0.9238, 0.25], ["C", "8f", 0.1108, 0.0999, 0.2318], ["C", "8f", 0.1171, 0.017, 0.7371], ["C", "8f", 0.246, 0.0779, 0.7282], ["O", "8f", 0.0395, 0.3324, 0.548], ["O", "8f", 0.1424, 0.4773, 0.2527], ["O", "8f", 0.2413, 0.1823, 0.7034]], "relaxed_in": "r²SCAN+rVV10", "starting_structure": "a measured one from the Crystallography Open Database"}}, "ground_state": {"method": "r²SCAN+rVV10", "program": "dft", "energy_above_hull_meV_per_atom": 139, "magnetic_order": "none"}, "notes_on_the_results": {"notes": ["The layer changes its shape when it's freed, with atoms moving by up to 1.0 Å.", "The layer's gap comes out indirect, with its valence top at a point near k = (0.11, 0.11) and its conduction bottom at Γ, but by under 0.1 eV, too little for the method to settle.", "In HSE06, by the DFT code, at the same positions and without spin–orbit coupling, the layer's gap is 5.11 eV, direct or nearly so. The crystal's gap in HSE06 is 4.79 eV."]}, "run_times": {"this_property": ["r²SCAN+rVV10 single point, 13 runs (44 atoms, 36 k-points): 9 to 16 s each on 16 vCPUs (AMD EPYC), summing to 2.6 min.", "r²SCAN+rVV10 single point, 2 runs (22 atoms, 9 k-points, cell with vacuum): 19 to 20 s each on 4 vCPUs (AMD EPYC).", "r²SCAN+rVV10 relaxation in a fixed cell, 10 runs: from 15 s (22 atoms, 9 k-points, cell with vacuum, 7 steps) to 43 s (44 atoms, 36 k-points, 13 steps) on 16 vCPUs (AMD EPYC), summing to 4.0 min.", "r²SCAN+rVV10 single point with band energies, 2 runs (22 atoms, 9 k-points, cell with vacuum): 13 s (bands at 22 k-points) and 24 s (bands at 41 k-points) on 16 vCPUs (AMD EPYC).", "HSE06 single point with band energies (22 atoms, 9 k-points, bands at 1 k-point, cell with vacuum): 32 s on 32 vCPUs (AMD EPYC).", "HSE06 single point with band energies (44 atoms, 12 k-points, bands at 3 k-points): 26 s on 16 vCPUs (AMD EPYC).", "Together these used 2.3 vCPU-hours."]}}